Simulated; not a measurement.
{"formula": "Cd2ZnS3", "space_group": "Imm2", "property": "point defect", "of": {"defect": "S on Zn's site"}, "method": {"name": "DD-RSH-CAM supercell at one k-point, with the atoms held where r²SCAN left them after a search in PBEsol, and corrected for its size", "program": "VASP 6.6.1, with our DFT code for the band gap and the permittivities, and pydefect 0.10.1 for the correction"}, "notes": ["Charges from +4 to −2 were calculated, in a supercell of 48 atoms whose images lie 9.9 Å apart. There, at one mean-value k-point, away from Γ, VASP relaxed 29 defect structures with PBEsol, and then, with r²SCAN, the best at each charge that the defect held. A relaxation stops, often at its first step in the second functional, once it is predicted to gain under 4 meV more in the first or 8 meV in the second, and that gain is counted. One that runs out of steps may have up to 50 meV left. The size correction (after Kumagai and Oba) uses a static permittivity of 8.9 to 9.2 by axis.", "Only the nearest neighbours are listed, so longer bonds may be left out.", "The remaining notes are on the crystal's structure and ground state.", "The gap in r²SCAN is typically 20 to 30% too narrow, by our tests."], "caution": "Some of these results are doubtful; see the notes after them.", "values": {"host_band_gap_eV": 2.96, "stable_charges": [3, 2, 1, 0, -1, -2], "transition_levels": [{"charges": "+3/+2", "above_valence_band_eV": 0.19, "below_conduction_band_eV": 2.77}, {"charges": "+2/+1", "above_valence_band_eV": 0.61, "below_conduction_band_eV": 2.35}, {"charges": "+1/0", "above_valence_band_eV": 1.33, "below_conduction_band_eV": 1.63}, {"charges": "0/-1", "above_valence_band_eV": 2.2, "below_conduction_band_eV": 0.76}, {"charges": "-1/-2", "above_valence_band_eV": 2.43, "below_conduction_band_eV": 0.53}]}, "structure": {"cell": {"a": 4.013, "b": 12.119, "c": 5.743}, "sites": [["Cd", "4d", 0, 0.3368, 0], ["Zn", "2a", 0, 0, 0.0013], ["S", "2b", 0, 0.5, 0.7219], ["S", "4d", 0, 0.1578, 0.7689]], "relaxed_in": "r²SCAN", "starting_structure": "a calculated one from the Alexandria database"}, "ground_state": {"method": "r²SCAN", "program": "our DFT code", "energy_above_hull_meV_per_atom": 12, "magnetic_order": "none"}, "notes_on_the_results": {"notes": ["VASP then ran DD-RSH-CAM on six of the defect's structures and on the perfect cell, with the atoms held. Those are the states that were stable in r²SCAN or might become so, and the hybrid hasn't tested any other charge. The valence-band top is the perfect cell's highest level, moved by r²SCAN's step from its k-point to the true top, and the gap of 3.0 eV is DD-RSH-CAM's by our DFT code. DD-RSH-CAM's share of exact exchange falls from 100% at short range to 18% at long range, which is the inverse of the crystal's electronic permittivity, and is half way between at 0.4 Å.", "As the Fermi level rises through the gap, the defect's charge goes from +3 to +2, then +1, then 0, then −1, then −2. (+3/+2) lies 0.19 eV above the valence-band top and 2.77 eV below the conduction-band bottom. (+2/+1) lies 0.61 eV above the valence-band top and 2.35 eV below the conduction-band bottom. (+1/0) lies 1.33 eV above the valence-band top and 1.63 eV below the conduction-band bottom. (0/−1) lies 2.20 eV above the valence-band top and 0.76 eV below the conduction-band bottom. (−1/−2) lies 2.43 eV above the valence-band top and 0.53 eV below the conduction-band bottom.", "Counting from the valence-band top, the study from r²SCAN's energies, in HSE06's gap of 2.4 eV, has (+2/+1) at 0.31 eV; (+1/0) at 0.89 eV; (0/−1) at 1.82 eV; (−1/−2) at 1.85 eV. That puts (+2/+1) 2.05 eV, (+1/0) 1.48 eV, (0/−1) 0.55 eV and (−1/−2) 0.51 eV below HSE06's conduction-band bottom.", "At a charge of +3, with one unpaired electron and 71% of the atoms' spin on one S, it has 3 S at 2.06 to 2.13 Å, where Zn had 4 S at 2.33 to 2.37 Å (of which 1 S is now 2.95 Å away). At a charge of +2, it has 2 S at 2.06 to 2.09 Å, where Zn had 4 S at 2.33 to 2.37 Å (of which 2 S are now 2.63 to 2.65 Å away). At a charge of +1, with one unpaired electron and 85% of the atoms' spin on three S, it has 2 S at 2.09 Å, where Zn had 4 S at 2.33 to 2.37 Å (of which 2 S are now 2.86 to 2.92 Å away), and lies 0.4 Å off the site. At a charge of 0, it has 3 S at 2.24 to 2.49 Å, where Zn had 4 S at 2.33 to 2.37 Å (of which 1 S is now 3.33 Å away), and lies 0.8 Å off the site. At a charge of −1, with one unpaired electron and 65% of the atoms' spin on one S, it has 1 S at 2.08 Å, where Zn had 4 S at 2.33 to 2.37 Å (of which 3 S are now 2.73 to 3.41 Å away), and lies 1.2 Å off the site, and one S atom has moved 0.7 Å away from the defect's site.", "At a charge of +2, DD-RSH-CAM leaves a force of 1.0 eV/Å, net of any in the perfect cell, on an atom, so that state might gain up to some tenths of an eV by relaxing.", "That near the valence-band top, and at so high a charge, (+3/+2) may not lie in the gap at all, given the error of the correction for the cell's size.", "The charge −1 is stable by only 0.11 eV, which is within this method's error, so it may not be stable at all."], "on_the_method": {"known_error": "This sort of defect wasn't checked systematically, but donors' levels deeper than 0.1 eV were 0.4 eV from measured ones on average, and anion vacancies' 0.2 eV."}}, "run_times": {"this_property": ["Our DFT code, r²SCAN DFPT permittivity and Born charges with their ground state (6 atoms, 120 k-points, 540-point k-mesh for the density and further k-points of its own for the field's response): 31 s on 16 vCPUs (AMD EPYC).", "Our DFT code, RPA@r²SCAN dielectric matrix at one q-point with its ground state (6 atoms, 9 k-points, 1,254 empty bands, 150 eV screening cutoff): 55 s on 16 vCPUs (Intel Xeon).", "Our DFT code, DD-RSH-CAM single point (6 atoms, 72 k-points): 26 s on 16 vCPUs (Intel Xeon).", "Our DFT code, r²SCAN single point (6 atoms, 64 k-points): 4 s on 4 vCPUs (Intel Xeon 6975P-C).", "Our DFT code, HSE06 single point (6 atoms, 72 k-points): 13 s on 16 vCPUs (AMD EPYC).", "Our DFT code, r²SCAN single point with band energies (6 atoms, 135 k-points, bands at 4 k-points): 7 s on 4 vCPUs (Intel Xeon 6975P-C).", "Our DFT code, r²SCAN DFPT Γ-point phonons, permittivity and Born charges with their ground state (6 atoms, 120 k-points, 540-point k-mesh for the density and further k-points of its own for the field's response): 2.2 min on 4 vCPUs (Intel Xeon 6975P-C).", "pydefect, finite-size charge corrections, 34 runs: 1 to 3 s each on 4 vCPUs, summing to 74 s.", "Its runs, timed or not, include those on the perfect crystal, and the semilocal search for the defect's structures."]}}